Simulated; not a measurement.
{"formula": "BaMg3(CO3)4", "space_group": "R32", "property": "point defect", "of": {"defect": "interstitial Mg"}, "method": {"name": "r²SCAN supercell at one k-point, searched from several starting structures in PBEsol, corrected for its size, and set against HSE06's band edges", "program": "VASP 6.6.1, with our DFT code for the band edges and the permittivity, and pydefect 0.10.1 for the correction"}, "notes": ["Charges from +2 to −4 were calculated, in a supercell of 80 atoms whose images lie 9.6 Å apart. There, at one mean-value k-point, away from Γ, VASP relaxed 15 defect structures with PBEsol, and then, with r²SCAN, the best at each charge that the defect held. A relaxation stops, often at its first step in the second functional, once it is predicted to gain under 4 meV more in the first or 8 meV in the second, and that gain is counted. One that runs out of steps may have up to 50 meV left. The size correction (after Kumagai and Oba) uses a static permittivity of 8 to 20 by axis.", "Only its likeliest places were calculated, so a lower one may have been missed. Only the nearest neighbours are listed, so longer bonds may be left out.", "The remaining notes are on the crystal's structure and ground state.", "The gap in r²SCAN is typically 20 to 30% too narrow, by our tests."], "caution": "Some of these results are doubtful; see the notes after them.", "structure": {"cell": {"a": 9.638, "c": 8.128}, "sites": [["Ba", "3a", 0, 0, 0], ["Mg", "9d", 0.5488, 0, 0], ["C", "3b", 0, 0, 0.5], ["C", "9e", 0.4496, 0, 0.5], ["O", "9e", 0.5854, 0, 0.5], ["O", "9e", 0.8659, 0, 0.5], ["O", "18f", 0.0121, 0.2164, 0.2007]], "relaxed_in": "r²SCAN", "starting_structure": "a calculated one from the Alexandria database"}, "values": {"stable_charges": null, "transition_levels": null, "formation_energy_with_fermi_level_at_valence_band_top_eV": null, "formation_energy_with_fermi_level_in_mid_gap_eV": null}, "ground_state": {"method": "r²SCAN", "program": "our DFT code", "energy_above_hull_meV_per_atom": 36, "magnetic_order": "none"}, "notes_on_the_results": {"notes": ["The band edges are HSE06's, by our DFT code, 6.8 eV apart. Aligned by the mean electrostatic potential, HSE06's valence-band top lies 0.93 eV below r²SCAN's, and its conduction-band bottom 0.43 eV above r²SCAN's, whose gap is 5.46 eV with the supercell's settings. Unless it is said below, a deep level stays put while those edges move, so its depth changes by that edge's shift.", "The defect's levels aren't settled, since at a charge of −4 the whole cell rearranged. Started from the same rearrangement, the perfect supercell gains nothing that matters in PBEsol, so the rearrangement is the defect's own, and reaches too far for this cell.", "The study goes on without counting those runs of the defect, so none of the numbers below is settled. As the Fermi level rises through the gap, the defect's charge goes from +2 to 0, then −1, then −2, then −3, then −4. (+2/0) lies 4.15 eV above the valence-band top and 2.66 eV below the conduction-band bottom. It takes more than one electron at once, but there the charge +1 lies 0.04 eV higher, so near that a negative U isn't shown. (0/−1) lies 5.44 eV above the valence-band top and 1.38 eV below the conduction-band bottom. (−1/−2) lies 5.83 eV above the valence-band top and 0.98 eV below the conduction-band bottom. (−2/−3) lies 6.26 eV above the valence-band top and 0.55 eV below the conduction-band bottom. (−3/−4) lies 6.79 eV above the valence-band top and 0.02 eV below the conduction-band bottom.", "At a charge of +2, it has 6 O at 1.93 to 2.07 Å and 2 C at 2.27 to 2.35 Å. At a charge of 0, it has 6 O at 1.99 to 2.04 Å and 1 C at 2.14 Å. At a charge of −1, with one unpaired electron and 55% of the atoms' spin on one C, it has 6 O at 1.96 to 2.07 Å and 1 C at 2.13 Å, and one C atom has moved 0.7 Å away from it. At a charge of −2, it has 6 O at 1.91 to 2.08 Å and 1 C at 2.14 Å, and one C atom has moved 0.8 Å away from it. At a charge of −3, with one unpaired electron and 55% of the atoms' spin on one C, it has 6 O at 1.92 to 2.07 Å and 1 C at 2.13 Å, and one C atom has moved 0.8 Å away from it.", "Formation energy, not settled: 3.68 eV with the Fermi level in mid-gap (−3.14 eV at the valence-band top and 2.23 eV at the conduction-band bottom), under the conditions of growth that favour the defect most, with a chemical potential, counted from the element at 0 K, of −3.39 eV for Mg, in equilibrium with elemental C, solid MgCO₃ from the Materials Project and solid MgO from the Materials Project. Under the conditions that favour it least, it costs 2.47 eV more. Where the energy is below zero, the defect would form until it had moved the Fermi level. These energies put the crystal 36 meV per atom above its competing phases of other formulas, so it is taken as level with them, which narrows the chemical potentials' range or fixes them.", "At a charge of 0 the defect can capture a hole from the valence-band top, which frees 4.11 eV. Its luminescence isn't settled, since its levels aren't, so these numbers are only for information. The atoms then rearrange, by 16.7 amu^½ Å in mass-weighted distance, and give 1.99 eV to phonons, so the emission peaks at 2.13 eV. Of that relaxation, 0.41 eV is the correction for the cell's size, mostly for the ions' polarisation beyond it. The motion and its forces are only those within the cell. An atom moves by 1.5 Å or more, so that distance is too long if a like site lies nearer. By the forces that set off that motion, the phonons' mean energy is 96 meV, and so the Huang–Rhys factor is 21. That makes the band 1.03 eV wide at half its height in the cold, and 1.05 eV at 300 K. The two states' parabolas cross 0.57 eV up, which is the classical barrier to capture without light. Any error in HSE06's gap passes into these energies. This capture is at the level (+1/0), 4.11 eV above the valence-band top and 2.70 eV below the conduction-band bottom. That isn't among the levels above, since the state at a charge of +1 misses being stable by 0.04 eV where it comes nearest. In that state, with one unpaired electron and 57% of the atoms' spin on one C, it has 6 O at 1.94 to 2.15 Å and 2 C at 2.30 to 2.34 Å.", "At a charge of −4 at least one starting structure didn't settle, or rearranged the whole cell, and is left out. That near the conduction-band bottom, and at so high a charge, (−3/−4) may not lie in the gap at all, given the error of the correction for the cell's size. At a charge of −1 or −2 or −3 or −4 the defect has more electrons than its kind usually holds. The extra electrons may be trapped on the host's atoms beside it, and no run shows whether they would be lower if trapped far away.", "These further numbers aren't settled. Another state at a charge of −4 isn't counted, since the whole cell rearranged. If it is counted, then by r²SCAN's own states, at +2, +1, 0, −1, −2, −3 and −4, (−2/−4) lies 0.89 eV below the conduction-band bottom."], "on_the_method": {"known_error": "This sort of defect wasn't checked systematically, but donors' levels deeper than 0.1 eV were 0.4 eV from measured ones on average, and anion vacancies' 0.6 eV; formation energies were 0.5 eV off for Schottky and Frenkel pairs, nearly all in halides, and a like calculation of neutral oxygen vacancies was 0.8 eV off."}}, "run_times": {"this_property": ["Our DFT code, r²SCAN single point (20 atoms, 54 k-points): 11 s on 4 vCPUs (AMD EPYC).", "Our DFT code, HSE06 single point with band energies (20 atoms, 3×3×3 k-mesh, bands at 4 k-points): 45 s on 16 vCPUs (AMD EPYC).", "Our DFT code, r²SCAN single point with band energies (20 atoms, 100 k-points, bands at 4 k-points): 13 s on 4 vCPUs (AMD EPYC).", "Our DFT code, r²SCAN DFPT Γ-point phonons, permittivity and Born charges with their ground state (20 atoms, 54 k-points, further k-points of its own for the field's response): 33 s on 16 vCPUs (AMD EPYC).", "pydefect, finite-size charge corrections, 22 runs: 2 to 3 s each on 4 vCPUs, summing to 56 s.", "Its runs, timed or not, include those on the perfect crystal, and any on an element, but not those behind its hull of competing phases."]}}